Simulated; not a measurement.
{"material": "amorphous SiO₂/largely crystalline HfO₂ with an oxide layer of 75% Pr and 25% Sc", "family": "dipole layers between amorphous silica and largely crystalline hafnia", "design": {"dopant": "Pr", "codopant": "Sc", "share": 25}, "added_cations_1e14_per_cm2": {"Pr": 5.44, "Sc": 1.81}, "method": "Learned potentials made this structure. NEP89 quenched the two films, and PET-MAD relaxed them, and then, with every mass set to 25 u, melted the middle of the stack at 5000 K, held it at 3200 K for 4.5 ps, cooled it to 1400 K in 9 ps and then to 100 K, and relaxed it. r²SCAN in our DFT code at 500 eV (PAW, Γ point, dipole correction) then relaxed it for up to 12 steps, towards 0.12 eV/Å. Atoms tagged 0 stayed where the potentials put them, and those tagged 2 moved as one body. The undoped stacks' and crystalline oxides' values were calculated beforehand in our DFT code, with the same PAW files. A threshold shift is the vacuum step of a blank, which is the same stack with a layer of HfO₂, less this stack's. The learned potential is poor for open 4f shells, so it melted La in place of Pr, and only the DFT relaxation tells the two apart. There Pr is trivalent, with its 4f electrons held in the core, so their levels are left out of the gap.", "check_against_measurements": "This method missed its check: for six elements, differences between mean shifts were 0.32 V off, where 0.25 was allowed and predicting no change gives 0.44. That supports a large change's direction, and not its size. The other quantities are unchecked. No measured shift was compared for Pr. Measured with Sc alone, in other stacks: −0.05 V for a whole film of its oxide, with fixed charge taken out (Adachi et al., ECS Transactions 11(4), 157, 2007).", "limits": "There is no silicon channel, gate metal or fixed charge, and the layer was put at the interface by hand. The potentials have no explicit long-range electrostatics. PET-MAD's energies favour large dipoles more than r²SCAN's do, so it probably exaggerates differences between layers. The slab's free faces can set its gap. The melt's height is fixed by an assumed volume for each oxide, which the added thickness mostly repeats.", "note": "This is one small glass. Its step scatters from glass to glass by 0.6 to 1.2 V, depending on the layer, so only the mean of many is a prediction. A state's shares are as our DFT code divides it among the atoms, and another division would give other shares.", "caution": "Some of these results are doubtful; see the notes after them.", "zero_of_the_shifts": "The blank only adds HfO₂ to HfO₂, which should shift nothing, yet its vacuum step lies 0.26 ± 0.05 V from that of the stack with no layer, for an unknown cause. So the zero of these shifts is unsure by about that much, and those from the blank were mostly more negative than the measured ones.", "threshold_shift_of_all_cells_V": {"mean": -0.651, "standard_error": 0.072, "cells": 128, "mean_from_the_stack_with_no_layer": -0.387}, "r2SCAN": {"vacuum_step_hafnia_less_silica_eV": -0.641, "slab_gap_eV": 4.214, "highest_filled_state_shares": {"Si": 0.0, "O": 0.94, "Hf": 0.06, "Sc": 0.0, "Pr": 0.01}, "lowest_empty_state_shares": {"Si": 0.0, "O": 0.4, "Hf": 0.55, "Sc": 0.03, "Pr": 0.01}, "threshold_shift_V": -0.887, "largest_force_left_eV_per_angstrom": 0.207, "dopants": {"Pr": {"effective_coordination_number": 6.4, "oxygen_bond_angstrom": 2.485, "share_of_its_oxygens_on_Si": 0.3, "share_of_its_oxygens_on_Hf": 0.8}, "Sc": {"effective_coordination_number": 3.88, "oxygen_bond_angstrom": 2.031, "share_of_its_oxygens_on_Si": 0.5, "share_of_its_oxygens_on_Hf": 0.33}}, "Si_O_Si_bridges": 42, "oxygens_on_one_Si": 12, "O_O_bonds": 0}, "structure_from_the_learned_potentials": {"cell_angstrom": [10.5, 10.5, 29.0], "elements": "Si O O O O O O O O O Si O Si O O Si Si Si O O O O Si O O O O O Si O O Si O O O Si Si O O O O O O O O Si O Si O O Si Si Si O Si Si Si Si O O Si O O Si O O O Si O O Si O O O Hf Hf Hf O O Hf Hf O O O O Hf O O O Hf O O Hf O O O Hf O O Hf Hf Hf O Hf O O O O Hf O Hf O O O Hf Hf O O O O Hf O Hf O Hf O O O O Hf O O O O O O O Hf O O O O Hf Hf Sc Pr Pr O O O O O Pr O O Pr Pr Pr Sc O O O O O", "tags": "10111111100010110000100100100100111111000100100010111111100011001100011121121111111122221112121212122121122122222111212221212212122211211121122211111111111111111111", "positions_angstrom": [[5.992, 4.217, 11.819], [1.604, 3.578, 8.482], [8.967, 1.664, 9.425], [10.291, 3.49, 10.53], [6.698, 5.576, 12.386], [8.26, 9.676, 9.691], [6.753, 0.36, 12.338], [5.887, 4.504, 10.186], [5.26, 9.613, 10.56], [5.848, 6.997, 8.845], [1.526, 3.075, 6.949], [8.261, 9.441, 5.218], [7.741, 1.6, 12.725], [1.726, 1.472, 6.884], [9.149, 8.228, 11.831], [9.103, 8.384, 10.235], [8.939, 3.014, 5.864], [4.393, 4.19, 6.891], [9.164, 0.213, 7.341], [5.529, 4.785, 5.833], [3.743, 1.252, 10.236], [5.599, 0.946, 6.047], [9.341, 0.075, 5.724], [6.44, 8.189, 12.445], [7.541, 5.536, 7.402], [2.897, 3.779, 6.286], [4.622, 3.983, 12.658], [0.413, 10.182, 5.462], [8.28, 0.438, 8.662], [2.265, 7.341, 9.2], [4.138, 5.215, 8.124], [7.196, 8.347, 5.85], [1.333, 5.476, 10.494], [4.488, 9.793, 13.15], [0.885, 1.127, 10.454], [9.968, 1.914, 10.627], [1.576, 8.789, 9.151], [2.447, 1.151, 15.53], [1.435, 9.415, 7.702], [3.192, 10.084, 5.813], [8.231, 4.339, 5.161], [9.246, 1.482, 12.032], [5.116, 2.912, 7.587], [6.744, 0.899, 8.376], [8.453, 7.03, 9.56], [7.1, 5.345, 5.843], [7.702, 2.66, 6.888], [7.386, 6.855, 8.346], [2.669, 9.614, 10.009], [7.171, 6.848, 5.162], [1.265, 3.958, 10.03], [5.017, 5.677, 9.411], [2.353, 1.586, 11.079], [6.966, 2.928, 12.162], [4.111, 10.27, 9.631], [6.195, 6.815, 13.299], [5.721, 9.616, 12.121], [1.708, 10.411, 6.445], [7.702, 8.119, 7.38], [9.097, 1.572, 5.072], [2.366, 0.036, 16.705], [2.388, 7.203, 12.12], [4.488, 10.1, 8.042], [6.295, 1.896, 7.185], [0.126, 8.667, 9.794], [1.524, 9.11, 14.291], [5.653, 8.899, 5.868], [4.717, 10.113, 6.433], [10.487, 3.394, 6.375], [2.362, 3.214, 10.956], [2.481, 6.6, 10.633], [4.018, 6.098, 10.593], [4.704, 6.027, 23.927], [10.197, 4.368, 18.906], [4.896, 4.587, 19.745], [6.143, 9.53, 22.401], [2.52, 7.704, 19.697], [9.896, 1.847, 16.355], [8.199, 5.912, 19.037], [7.353, 7.699, 19.722], [10.138, 6.631, 18.746], [2.178, 0.916, 18.1], [6.282, 2.859, 20.29], [6.44, 9.564, 20.136], [2.262, 6.029, 23.876], [0.892, 2.529, 22.395], [9.955, 9.529, 23.927], [5.028, 0.78, 22.109], [3.252, 5.641, 19.922], [9.044, 7.534, 13.687], [4.023, 7.536, 18.467], [10.277, 7.779, 22.113], [4.932, 9.209, 18.286], [5.029, 7.778, 22.114], [10.448, 6.401, 14.274], [10.278, 4.28, 22.111], [0.82, 7.734, 15.784], [2.262, 2.53, 23.869], [5.762, 2.225, 15.712], [8.808, 4.278, 23.504], [6.146, 2.529, 22.406], [6.865, 1.022, 19.522], [9.955, 6.029, 23.927], [8.403, 3.789, 19.713], [6.558, 7.984, 17.932], [5.028, 4.278, 22.113], [2.304, 0.777, 21.914], [0.905, 6.155, 20.28], [0.894, 6.03, 22.401], [2.262, 9.533, 23.874], [3.556, 4.277, 23.502], [7.513, 2.532, 23.883], [7.556, 4.275, 21.92], [9.192, 8.358, 19.247], [1.72, 4.179, 19.639], [7.769, 2.186, 16.267], [7.556, 0.784, 21.92], [1.134, 9.615, 20.229], [7.555, 7.779, 21.919], [4.703, 9.528, 23.925], [3.556, 0.777, 23.499], [8.809, 1.867, 19.844], [6.142, 6.028, 22.403], [1.97, 4.063, 17.679], [3.557, 7.777, 23.503], [7.513, 9.532, 23.874], [4.92, 0.891, 18.792], [2.306, 4.281, 21.915], [1.318, 7.562, 18.012], [8.808, 7.778, 23.503], [9.956, 2.528, 23.924], [10.277, 0.778, 22.109], [5.179, 4.663, 17.817], [1.172, 2.305, 20.277], [4.704, 2.526, 23.928], [3.564, 2.974, 19.644], [0.92, 9.774, 16.666], [2.986, 0.935, 19.943], [7.513, 6.03, 23.876], [9.895, 6.372, 16.776], [6.107, 6.09, 20.354], [2.306, 7.779, 21.919], [0.893, 9.529, 22.399], [8.809, 0.778, 23.504], [3.219, 5.292, 13.797], [10.225, 0.234, 18.772], [3.899, 2.842, 17.084], [4.699, 6.711, 13.842], [7.639, 0.64, 17.754], [2.323, 1.201, 12.631], [7.553, 3.397, 18.015], [3.645, 9.502, 19.907], [0.172, 4.134, 16.195], [7.286, 6.871, 14.51], [9.552, 8.878, 14.955], [4.205, 1.827, 13.866], [0.164, 0.478, 14.483], [7.134, 5.648, 16.809], [3.108, 8.276, 13.645], [8.353, 4.065, 15.695], [3.008, 3.752, 14.884], [3.733, 9.689, 16.711], [8.132, 1.474, 14.274], [2.432, 6.779, 15.05]]}, "structure_after_r2SCAN": {"cell_angstrom": [10.5, 10.5, 29.0], "elements": "Si O O O O O O O O O Si O Si O O Si Si Si O O O O Si O O O O O Si O O Si O O O Si Si O O O O O O O O Si O Si O O Si Si Si O Si Si Si Si O O Si O O Si O O O Si O O Si O O O Hf Hf Hf O O Hf Hf O O O O Hf O O O Hf O O Hf O O O Hf O O Hf Hf Hf O Hf O O O O Hf O Hf O O O Hf Hf O O O O Hf O Hf O Hf O O O O Hf O O O O O O O Hf O O O O Hf Hf Sc Pr Pr O O O O O Pr O O Pr Pr Pr Sc O O O O O", "tags": "10111111100010110000100100100100111111000100100010111111100011001100011121121111111122221112121212122121122122222111212221212212122211211121122211111111111111111111", "positions_angstrom": [[6.178, 4.395, 11.715], [1.604, 3.578, 8.482], [8.925, 1.712, 9.399], [10.276, 3.672, 10.392], [6.861, 5.807, 12.154], [8.363, 9.663, 9.688], [7.024, 0.602, 11.987], [6.01, 4.547, 10.073], [5.28, 9.84, 10.482], [5.848, 6.997, 8.845], [1.526, 3.075, 6.949], [8.261, 9.441, 5.218], [7.924, 1.814, 12.561], [1.726, 1.472, 6.884], [9.236, 8.016, 11.791], [9.17, 8.327, 10.216], [8.939, 3.014, 5.864], [4.393, 4.19, 6.891], [9.164, 0.213, 7.341], [5.529, 4.785, 5.833], [3.73, 1.449, 10.048], [5.599, 0.946, 6.047], [9.341, 0.075, 5.724], [6.566, 8.454, 12.19], [7.541, 5.536, 7.402], [2.897, 3.779, 6.286], [4.82, 4.14, 12.534], [0.413, 10.182, 5.462], [8.28, 0.438, 8.662], [2.499, 7.497, 9.172], [4.138, 5.215, 8.124], [7.196, 8.347, 5.85], [1.368, 5.668, 10.388], [4.79, 10.227, 13.066], [0.931, 1.322, 10.215], [10.023, 2.081, 10.475], [1.643, 8.855, 9.166], [2.401, 1.743, 15.174], [1.435, 9.415, 7.702], [3.192, 10.084, 5.813], [8.231, 4.339, 5.161], [9.475, 1.67, 11.964], [5.116, 2.912, 7.587], [6.744, 0.899, 8.376], [8.5, 7.008, 9.507], [7.1, 5.345, 5.843], [7.702, 2.66, 6.888], [7.386, 6.855, 8.346], [2.648, 9.792, 10.02], [7.171, 6.848, 5.162], [1.278, 4.132, 9.978], [5.042, 5.67, 9.388], [2.362, 1.756, 10.927], [7.242, 3.182, 12.031], [4.093, 10.423, 9.585], [6.427, 7.085, 13.051], [5.927, 9.916, 11.962], [1.708, 10.411, 6.445], [7.702, 8.119, 7.38], [9.097, 1.572, 5.072], [2.461, 0.669, 16.374], [2.55, 7.407, 12.043], [4.488, 10.1, 8.042], [6.295, 1.896, 7.185], [0.214, 8.599, 9.814], [1.977, 9.596, 14.181], [5.653, 8.899, 5.868], [4.717, 10.113, 6.433], [10.487, 3.394, 6.375], [2.351, 3.394, 10.933], [2.588, 6.718, 10.592], [4.049, 6.039, 10.589], [4.811, 6.723, 23.538], [10.299, 5.012, 18.535], [4.986, 5.27, 19.392], [6.25, 10.226, 22.011], [2.636, 8.396, 19.342], [10.042, 2.291, 16.047], [8.297, 6.54, 18.621], [7.504, 8.366, 19.313], [10.241, 7.194, 18.297], [2.277, 1.594, 17.729], [6.402, 3.553, 19.909], [6.565, 10.216, 19.756], [2.369, 6.725, 23.486], [0.999, 3.225, 22.006], [10.061, 10.224, 23.538], [5.135, 1.476, 21.72], [3.365, 6.355, 19.552], [9.502, 7.333, 13.619], [4.067, 8.265, 18.017], [10.384, 8.475, 21.723], [5.074, 9.881, 17.928], [5.136, 8.474, 21.724], [11.043, 6.178, 13.933], [10.385, 4.976, 21.722], [1.204, 8.265, 15.62], [2.369, 3.225, 23.479], [5.872, 2.747, 15.412], [8.915, 4.973, 23.115], [6.252, 3.224, 22.016], [6.974, 1.689, 19.194], [10.061, 6.724, 23.537], [8.495, 4.444, 19.349], [6.663, 8.62, 17.558], [5.135, 4.973, 21.723], [2.411, 1.472, 21.524], [0.981, 6.836, 19.894], [1.0, 6.726, 22.012], [2.369, 10.228, 23.484], [3.663, 4.972, 23.112], [7.62, 3.227, 23.494], [7.663, 4.97, 21.531], [9.345, 8.961, 18.798], [1.827, 4.857, 19.27], [7.903, 2.708, 15.917], [7.663, 1.48, 21.531], [1.293, 10.327, 19.819], [7.662, 8.474, 21.53], [4.81, 10.224, 23.535], [3.663, 1.473, 23.109], [8.919, 2.54, 19.492], [6.249, 6.723, 22.013], [2.12, 4.757, 17.338], [3.664, 8.473, 23.113], [7.62, 10.228, 23.484], [5.04, 1.573, 18.436], [2.413, 4.976, 21.525], [1.458, 8.127, 17.658], [8.914, 8.474, 23.114], [10.063, 3.223, 23.535], [10.384, 1.474, 21.72], [5.284, 5.292, 17.464], [1.269, 2.984, 19.889], [4.81, 3.222, 23.538], [3.673, 3.647, 19.29], [1.065, 10.311, 16.39], [3.079, 1.573, 19.582], [7.62, 6.726, 23.486], [10.073, 6.95, 16.28], [6.225, 6.772, 19.96], [2.412, 8.474, 21.529], [1.0, 10.225, 22.01], [8.915, 1.474, 23.114], [3.208, 5.77, 13.638], [10.304, 0.957, 18.341], [4.031, 3.449, 16.804], [4.932, 6.988, 13.62], [7.793, 1.225, 17.469], [2.319, 1.318, 12.455], [7.674, 4.002, 17.637], [3.806, 10.166, 19.57], [0.413, 4.56, 15.768], [7.545, 7.14, 14.246], [10.046, 8.969, 14.465], [4.243, 2.185, 13.683], [0.341, 0.792, 14.155], [7.241, 6.133, 16.48], [3.446, 8.664, 13.459], [8.515, 4.534, 15.285], [3.014, 4.198, 14.664], [3.906, 10.466, 16.354], [8.223, 1.649, 14.116], [2.792, 7.291, 14.926]]}, "notes_on_the_results": {"known_limit": "Where our DFT code holds a lanthanide's 4f shell in the core, it uses pslibrary's PAW files with an added f projector. That projector was set by agreement with VASP, so a repeat in VASP isn't wholly independent. "}, "run_times": ["melt and quench of 2 cells with the learned potential PET-MAD, 64 runs (164 atoms): 2,229 to 6,141 s each on 4 vCPUs (AMD EPYC, Intel Xeon).", "r²SCAN relaxation in our DFT code, 128 runs (164 atoms): 141 to 1,591 s each on 16 vCPUs (AMD EPYC, Intel Xeon).", "HSE06 single point in our DFT code, 4 runs (164 atoms): 401 to 1,098 s each on 16 vCPUs (AMD EPYC, Intel Xeon)."]}